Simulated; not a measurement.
{"formula": "BaLu2O4", "space_group": "Pnma", "property": "point defect", "of": {"defect": "Zr on Lu's site", "site": ["Lu", "4c", 0.0782, 0.25, 0.8921]}, "method": {"name": "r²SCAN supercell at one k-point, searched from several starting structures in PBEsol, corrected for its size, and set against HSE06's band edges", "program": "VASP 6.6.1, with our DFT code for the band edges and the permittivity, and pydefect 0.10.1 for the correction"}, "notes": ["Only the nearest neighbours are listed, so longer bonds may be left out. An element's sites are numbered in the order in which the structure lists them. HSE06 often makes so wide a gap too narrow, by a few tenths of an eV or, in the widest, by over 2 eV, so levels may lie further from one edge or both than is given, and one just inside the true gap may be missed. The edges' error also passes into the formation energies of charged states, and of those with a shallow or localised carrier.", "The remaining notes are on the crystal's structure and ground state.", "The gap in r²SCAN is typically 20 to 30% too narrow, by our tests."], "caution": "Some of these results are doubtful; see the notes after them.", "values": {"host_band_gap_eV": 4.69, "stable_charges": [1, 0], "further_charges_may_be_stable": true, "transition_levels": [{"charges": "+1/0", "above_valence_band_eV": null, "below_conduction_band_eV": null}], "formation_energy_with_fermi_level_at_valence_band_top_eV": {"+1": -3.4, "0": null}, "formation_energy_with_fermi_level_in_mid_gap_eV": -1.05, "growth_for_these_energies": {"favours_the_defect": "most", "chemical_potentials_from_elements_at_0_K_eV": {"Zr": -0.78, "Lu": -1.05}, "in_equilibrium_with": ["elemental Ba", "solid Lu₂O₃ from the Materials Project", "solid BaZrO₃ from the Materials Project"]}, "unpaired_electrons": {"+1": 0, "0": 1}}, "structure": {"cell": {"a": 10.299, "b": 3.379, "c": 11.93}, "sites": [["Ba", "4c", 0.2463, 0.25, 0.1499], ["Lu", "4c", 0.0724, 0.25, 0.3897], ["Lu", "4c", 0.0782, 0.25, 0.8921], ["O", "4c", 0.07, 0.25, 0.5738], ["O", "4c", 0.2908, 0.25, 0.8461], ["O", "4c", 0.3866, 0.25, 0.5179], ["O", "4c", 0.4804, 0.25, 0.2825]], "relaxed_in": "r²SCAN", "starting_structure": "a calculated one from the Materials Project"}, "ground_state": {"method": "r²SCAN", "program": "our DFT code", "energy_above_hull_meV_per_atom": 0, "magnetic_order": "none"}, "notes_on_the_results": {"notes": ["Charges from +1 to −1 were calculated, in a supercell of 84 atoms whose images lie 10.1 Å apart. There, at one mean-value k-point, away from Γ, VASP relaxed 31 defect structures with PBEsol, and then, with r²SCAN, the best at each charge that the defect held. A relaxation stops, often at its first step in the second functional, once it is predicted to gain under 4 meV more in the first or 8 meV in the second, and that gain is counted. One that runs out of steps may have up to 50 meV left. The size correction (after Kumagai and Oba) uses a static permittivity of 16.3 to 18.8 by axis. Each of two sites of Lu had its own search through the charges. The numbers here are for the site Lu2, on which the defect costs least in r²SCAN, to within 0.05 eV, at a charge of 0.", "Aligned by the mean electrostatic potential, HSE06's valence-band top lies 0.92 eV below r²SCAN's, and its conduction-band bottom 0.28 eV above r²SCAN's, whose gap is 3.50 eV with the supercell's settings. Unless it is said below, a deep level stays put while those edges move, so its depth changes by that edge's shift.", "With r²SCAN, VASP also ran the states that are stable or nearly so in a larger supercell, of 168 atoms whose images lie 14.5 Å apart, but at a charge of 0, a carrier that was held in the first cell didn't stay localised there. So they all keep the first cell's energies, of which that state's is less sure than usual.", "It isn't known whether the defect can turn negative.", "At a charge of +1, it has 6 O at 2.11 to 2.17 Å, where Lu had 6 O at 2.22 to 2.29 Å. At a charge of 0 the defect has the localised electron. 45% of its orbital is on one Zr, with 10% on one Ba nearby. The Zr's 6 bonds to O, of 2.11 to 2.17 Å, lengthen by between 0.00 and 0.09 Å.", "The following capture's numbers are only for information, and aren't settled, since the energy of one of its two charges isn't. At a charge of 0 the defect can capture a hole from the valence-band top, which frees 4.49 eV. The atoms then move, by 1.4 amu^½ Å in mass-weighted distance, and give 0.61 eV to phonons, so the emission peaks at 3.88 eV. Of that relaxation, 0.31 eV is the correction for the cell's size, mostly for the ions' polarisation beyond it. The motion and its forces are only those within the cell. By the forces that set off that motion, the phonons' mean energy is 60 meV, and so the Huang–Rhys factor is 10. That makes the band 0.45 eV wide at half its height in the cold, and 0.50 eV at 300 K. The two states' parabolas cross 6.1 eV up, which is the classical barrier to capture without light. Any error in HSE06's gap passes into these energies.", "Where Zr has a partly filled d or f shell, its levels are less sure, since r²SCAN misplaces such a shell. At a charge of −1 the extra electrons spread widely from each of the search's usual starting structures that settled in PBEsol, whose conduction band lies too low. So four distorted starting structures were relaxed again at a k-point where that band lies 1.00 eV higher. None gave a settled structure with those electrons localised in the gap. A DX centre isn't ruled out.", "The levels on the other site are only for information, and are from r²SCAN's energies, counted from HSE06's valence-band top. On Lu1 it costs 0.16 eV more in mid-gap, and has (+1/0) at 4.34 eV.", "At a charge of 0 the electron is loosely trapped. In our tests such ones came out up to 1.1 eV deeper than in HSE06, so that charge's energy and levels aren't settled.", "These numbers aren't settled, and are only for information. With the Fermi level at the valence-band top, the formation energy came out at 1.10 eV at a charge of 0. A localised carrier's energy is from an orbital of the distorted cell without it, and moves with its band edge from r²SCAN to HSE06. Counted from the valence-band top, the runs put the level (+1/0) at 4.49 eV.", "O₂ is taken as no richer than at 1000 K and 1 bar, and all else is at 0 K. With the Fermi level less than 3.40 eV above the valence-band top its energy is below zero, so it would form until it had pushed the Fermi level back.", "The remaining notes are on the crystal's structure and ground state.", "Learned potentials relaxed some other structures of this formula and put them higher, and DFT didn't calculate them, so one may still be lower."], "on_the_method": {"known_error": "Twenty donors' levels were 0.15 eV from measured ones on average, but the seven deeper than 0.1 eV were 0.4 off and the worst 1.4; formation energies were 0.5 eV off for Schottky and Frenkel pairs, nearly all in halides, and a like calculation of neutral oxygen vacancies was 0.8 eV off."}}, "run_times": {"this_property": ["Our DFT code, r²SCAN single point (28 atoms, 24 k-points): 40 s on 4 vCPUs (Intel Xeon Platinum 8259CL).", "Our DFT code, HSE06 single point with band energies (28 atoms, 12 k-points, bands at 3 k-points): 2.3 min on 16 vCPUs (AMD EPYC).", "Our DFT code, r²SCAN single point with band energies (28 atoms, 48 k-points, bands at 4 k-points): 24 s on 4 vCPUs (AMD EPYC 9R45).", "Our DFT code, r²SCAN DFPT Γ-point phonons, permittivity and Born charges with their ground state (28 atoms, 24 k-points, further k-points of its own for the field's response): 7 s on one H100 GPU.", "pydefect, finite-size charge corrections, 45 runs: 2 to 7 s each on 4 vCPUs, summing to 2.1 min.", "Its runs, timed or not, include those on the perfect crystal, and any on an element, but not those behind its hull of competing phases."]}}